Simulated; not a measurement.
{"formula": "La3Ni2PtSn3", "space_group": "P-62m", "property": "electric field gradients and quadrupole couplings", "method": {"name": "r²SCAN", "program": "our DFT code", "known_error": "These runs use's own PAW data, which differ from the ground state's."}, "notes": ["The gradients are for atoms at rest. Vzz is the tensor's principal value of largest size. A coupling is the size of eQVzz/h, for the isotope's tabulated quadrupole moment Q (Stone, IAEA, INDC(NDS)-0833, 2021).", "Spin–orbit coupling is left out, which can move the gradients at and beside Pt and Sn. In our tests it moved some heavy elements' by next to nothing, and Bi's in Bi₂Se₃ by over half.", "We haven't compared a gradient at Pt with measurement, so the known error doesn't cover it."], "caution": "Some of these results are doubtful; see the notes after them.", "structure": {"cell": {"a": 7.514, "c": 4.196}, "sites": [["La", "3f", 0.4173, 0, 0], ["Ni", "2d", "1/3", "2/3", 0.5], ["Pt", "1a", 0, 0, 0], ["Sn", "3g", 0.7462, 0, 0.5]], "relaxed_in": "r²SCAN", "starting_structure": "a calculated one from the Open Quantum Materials Database"}, "values": {"sites": {"La": {"Vzz_1e21_V_per_m2": 5.85, "asymmetry": 0.31, "isotope": "139La", "quadrupole_coupling_size_MHz": 29.1, "highest_NQR_line_MHz": 6.18}, "Ni": {"Vzz_1e21_V_per_m2": 8.09, "asymmetry": 0.0, "isotope": "61Ni", "quadrupole_coupling_size_MHz": 31.7, "highest_NQR_line_MHz": 15.8}, "Pt": {"Vzz_1e21_V_per_m2": 5.16, "asymmetry": 0.0, "Vzz_axis": "along c"}, "Sn": {"Vzz_1e21_V_per_m2": 9.15, "asymmetry": 0.55}}}, "ground_state": {"method": "r²SCAN", "program": "our DFT code", "energy_above_hull_meV_per_atom": 55, "magnetic_order": "none"}, "notes_on_the_results": {"notes": ["By Löwdin's projections in our DFT code, Pt's d orbitals hold 8.95 electrons, and dxy + dx²−y² − (dxz + dyz)/2 − dz² is +0.10, with z along the axis of Vzz. These counts move charge from anions to cations, so they compare only between sites with like neighbours, and to about 0.03 electron. A positive imbalance makes Vzz more positive, but uneven p orbitals, which aren't counted, often outweigh it.", "The gradient at Pt is what is left of large parts that cancel.", "The gradient at Ni is less sure than the known error says. In our repeats of gradients over 0.3 × 10²¹ V/m² that passed our other checks, our DFT code's and VASP's sizes differed by over a quarter at 17 of 48 sites of Ni, against 4% of the sites of most other elements.", "At La, Ni and Sn, a coarser mesh of k-points may change the gradient by up to a quarter, or by 0.04 × 10²¹ V/m² where it is small."]}, "run_times": {"this_property": ["Our DFT code, r²SCAN single point with electric field gradients (9 atoms, 2,420 k-points): 4.5 min on 4 vCPUs (Intel Xeon).", "Our DFT code, r²SCAN single point with electric field gradients on a coarser k-mesh as a check (9 atoms, 1,215 k-points): 98 s on 4 vCPUs (Intel Xeon).", "Our DFT code, r²SCAN single point (9 atoms, 588 k-points): 46 s on 4 vCPUs (AMD EPYC).", "Together these used 27 vCPU-minutes."]}}